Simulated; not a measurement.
{"formula": "CuAg2ZnGa", "space_group": "Imm2", "property": "Bader charges", "method": {"name": "r²SCAN, with Bader's analysis of the density", "program": "our DFT code", "known_error": "In our tests on over 100 crystals, our DFT code's and VASP's mean charges of an element differed by 0.01 e in the median, and by about 0.3 e at most, in perchlorates, where our DFT code's match a calculation with all the electrons."}, "notes": ["A Bader charge is not an oxidation state: in a salt it's usually smaller, and in an alloy it also counts how the atoms share the space.", "Our own script averages the atoms' charges, and gives any maximum of the density on a bond between two like atoms of a non-metal or metalloid to those atoms.", "Electrons between the atoms, as in an electride, count as an atom's unless the density has a maximum there."], "values": {"mean_charges_e": {"Cu": -0.06, "Ag": -0.15, "Zn": 0.21, "Ga": 0.15}, "mean_basin_volumes_Å3": {"Cu": 13.7, "Ag": 17.4, "Zn": 13.8, "Ga": 15.3}}, "structure": {"cell": {"a": 2.842, "b": 4.241, "c": 12.855}, "sites": [["Cu", "2a", 0, 0, 0], ["Ag", "2b", 0, 0.5, 0.3133], ["Ag", "2b", 0, 0.5, 0.6845], ["Zn", "2b", 0, 0.5, 0.1037], ["Ga", "2b", 0, 0.5, 0.9005]], "relaxed_in": "r²SCAN", "starting_structure": "a calculated one from the Alexandria database"}, "ground_state": {"method": "r²SCAN", "program": "our DFT code", "energy_above_hull_meV_per_atom": 73, "magnetic_order": "none"}, "run_times": {"this_property": ["Our DFT code, r²SCAN single point with Bader charges (5 atoms, 1,296 k-points): 45 s on 4 vCPUs (AMD EPYC)."]}}